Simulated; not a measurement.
{"property": "adsorption energy", "adsorbate": "Co(CO)3(NO)", "adsorbate_name": "tricarbonyl(nitrosyl)cobalt", "adsorbate_formula": "C3CoNO4", "surface": "bare CoSi₂(111), ending in a Si–Co–Si trilayer", "series": ["Adsorption of Co(CO)3(NO) on bare silicides and aluminides, changing the compound"], "definition": "The energy of the slab with one adsorbate, less those of the relaxed clean slab and the free adsorbate, so that a negative one means binding. It has no zero-point, thermal or spin–orbit term.", "method": "Plane-wave PAW DFT, with a dipole correction and Gaussian smearing of 0.2 eV, extrapolated to none. r²SCAN+rVV10 relaxed the slabs at a cutoff of 570 eV with a shifted 3×3 mesh. rev-vdW-DF2 and vdW-DF2 each relaxed the lowest structure and its references again, with no search of its own (so a looser form may be lower in it) and with the slab scaled to its own lattice, at 510 eV (570 for vdW-DF2). The free adsorbate is in a box, at Γ with 0.01 eV of smearing, relaxed from a conformer that the learned potential OrbMol chose. The DFT code's cutoffs are the middle of a smooth edge, and its single points have its search for lower electronic states. The slab's runs have no spin, and that with the adsorbate was tested for a magnetic state.", "slab": "The slab was cut from the bulk crystal, with 3 Si–Co–Si trilayers. The lowest is held at the bulk's places. Its cell has 54 Si and 27 Co, and one adsorbate on one side, which is 0.91 per nm².", "search": "The learned potential PET-MAD with D3 and another learned potential proposed poses from 240 starts and 48 further moves. DFT took a few steps in 13 trials, and went on to relax 4. The search was for the whole molecule, and didn't look for its reactions, whose products may lie much lower. Starts were put in contact, so a barrier may lie between the gas and a structure here.", "known_errors": "This sort of face wasn't checked against measurements. On others r²SCAN+rVV10 mostly bound small adsorbates too strongly, with mean errors of 23% for atoms, radicals and CO on bare metals, 31% for other molecules there and 41% on bare conducting compounds. Against the RPA on its own structures, on Cu, Ru, Mo and TiN, r²SCAN+rVV10 bound molecules more strongly by 0.42 eV on average (44%, in 38 cases), and atoms and radicals by 0.45 eV (12%, in 17). rev-vdW-DF2 did so by 21% and 13%. In 70 random cases, two searches that were at least as thorough as this one differed by over 0.05 eV in five (by up to 1.2 eV, or about 50%), and in a sixth only one of them found a minimum with the molecule whole. So a lower structure is missed in a few per cent or more. In 25 cases, 1.3 to 2 times the area moved the energy by 0.02 eV on average (1%), and 0.19 at most. On ten metallic faces two more held layers moved CO's and O's energies by 0.06 eV on average (2%), and by 0.13 at most.", "adsorption_energy_eV": {"r²SCAN+rVV10": -1.81, "rev-vdW-DF2": -1.43, "vdW-DF2": null}, "why_null": {"vdW-DF2": "It didn't keep this form in that functional. It is split into C3CoNO3 (bonded to the surface's Co and Si) and O (bonded to the surface's Si). Within the adsorbate 1 N–O bond opened."}, "agreement": "The 2 functionals agree on the sign. They span 0.38 eV, or 21% of r²SCAN+rVV10's value.", "lower_product_from_another_start": {"about": "So in r²SCAN+rVV10 the whole adsorbate is at best metastable. The barrier to this wasn't calculated and may be high, and other products may lie lower.", "binding": "It is split into C2CoNO3 (bonded to the surface's Co and Si) and CO (bonded to the surface's Co). Within the adsorbate 1 Co–C bond opened.", "energy_from_the_same_zero_eV": {"r²SCAN+rVV10": -2.4, "rev-vdW-DF2": -2.05, "vdW-DF2": -1.07}}, "log10_of_the_desorption_rate_per_s": {"about": "Only an estimate, which takes the binding energy for the barrier. Its prefactor of 1e16 per second is assumed, and could be off by two or three powers of ten. Each 0.1 eV of error in the energy is about another, and r²SCAN+rVV10 mostly binds too strongly, so the true rate is probably higher, and may lie outside the range. A reaction may come first.", "150 °C": {"r²SCAN+rVV10": -6, "range_over_the_functionals": [-6, -1]}, "300 °C": {"r²SCAN+rVV10": 0, "range_over_the_functionals": [0, 3]}}, "in_r²SCAN+rVV10": {"geometry": {"about": "A bond here is a distance within 0.4 Å of the sum of two covalent radii, or 0.3 Å with H.", "binding": "Its N is bonded to 1 Co and 1 Si of the surface; its Co is bonded to 1 Si of the surface; 1 of its O is bonded to 1 Si of the surface.", "bonds_to_the_surface": {"adsorbate N (which had bonds to 1 Co and 1 O) to surface Co": {"ang": [1.88], "bond_index_ICOBI": [0.42]}, "adsorbate Co (which had bonds to 3 C and 1 N) to surface Si": {"ang": [2.35], "bond_index_ICOBI": [0.3]}, "adsorbate O (which had bonds to 1 N) to surface Si": {"ang": [1.76], "bond_index_ICOBI": [0.63]}, "adsorbate N (which had bonds to 1 Co and 1 O) to surface Si": {"ang": [1.87], "bond_index_ICOBI": [0.73]}}, "height_of_its_lowest_N_over_the_outermost_Si_ang": 1.14, "its_most_changed_bonds_free_and_adsorbed_ang": {"N–O": [[1.151, 1.437]], "Co–N": [[1.637, 1.921]], "Co–C": [[1.782, 1.754], [1.782, 1.802], [1.782, 1.786]]}, "angles_free_and_adsorbed_deg": {"at its bonded N": [[179.7], [114.0]]}, "largest_move_in_the_slab_but_for_H_ang": {"Si": 0.22}, "shortest_distance_to_its_periodic_images_ang": 6.24}, "parts_of_the_energy_eV": {"straining_the_slab": 0.37, "straining_the_adsorbate": 3.79, "between_its_periodic_images_without_the_slab": -0.01, "joining_the_two_in_those_shapes": -5.96}, "rVV10's_term_within_the_whole_eV": -0.59, "bader_charges_e": {"net_on_the_adsorbate's_atoms": -1.64, "at_its_closest_bonds_before_and_after": {"surface Co": [-1.02, -0.69], "adsorbate Co (which had bonds to 3 C and 1 N)": [0.78, 0.64], "adsorbate O (which had bonds to 1 N)": [-0.41, -0.93], "adsorbate N (which had bonds to 1 Co and 1 O)": [0.13, -0.89]}}, "dipole_of_the_free_adsorbate_debye": 0.54, "work_function_clean_and_covered_eV": [5.33, 5.24], "d_band_centre_of_the_clean_site_from_the_fermi_level_eV": {"Co": -1.28}, "structure": {"about": "In Å, from the slab's nearest atom, with z along the outward normal.", "cell_ang": [[11.259, 0.0, 0.0], [-5.629, 9.75, 0.0], [0.0, 0.0, 29.0]], "adsorbate": ["Co 3.08 0.57 1.86", "C 3.75 2.05 2.61", "O 4.18 2.91 3.22", "C 1.99 -0.56 2.74", "O 1.37 -1.27 3.39", "C 4.49 -0.36 2.33", "O 5.39 -0.94 2.74", "N 1.64 1.56 1.06", "O 0.33 1.04 1.38"], "nearest_atoms_of_the_slab": ["Si 0.00 0.00 0.00", "Si 1.86 3.15 0.12", "Co 2.05 0.91 -0.65", "Si 3.96 -0.19 -0.18", "Si 0.14 2.03 -1.56", "Co -1.81 0.99 -0.90", "Si -1.81 3.15 -0.15", "Si 3.84 2.08 -1.53", "Si 5.72 3.15 -0.12", "Co 0.10 4.18 -0.76", "Co 5.74 0.99 -0.85", "Si 7.60 -0.09 -0.16", "Co 3.86 -2.32 -0.81", "Si 5.71 -3.40 -0.10", "Co 3.77 4.19 -0.64", "Si 1.99 -1.21 -1.53", "Co 0.10 -2.20 -0.65"]}}, "as_the_other_functionals_relaxed_it": {"rev-vdW-DF2": {"lattice_longer_by_percent": 0.8, "bond_from_its_N_to_Co_ang": 1.9}}, "orbital_levels_from_the_vacuum_eV": {"about": "An empty level within 1.2 eV of the vacuum is left out.", "r²SCAN+rVV10": {"free_adsorbate": {"highest_filled": -6.6, "lowest_empty": -3.25}}}, "runs_below": "They are those on the slab with its adsorbate, and any that ran out of memory. The references' had like inputs, and are left out with their warnings. The first steps were stopped after six on purpose, which the DFT code can call a failure.", "run_times": ["relaxations with a learned potential, and not DFT (90 atoms): 65 s on one shared H100.", "search for poses with the learned potential PET-MAD-S 1.6.0 and D3 (90 atoms): 1,618 s on 16 vCPUs (AMD EPYC).", "r²SCAN+rVV10 first steps from several poses in the DFT code, 4 runs (90 atoms): 760 to 1,332 s each on 8 vCPUs (AMD EPYC).", "r²SCAN+rVV10 relaxation, 4 runs (90 atoms): 408 to 1,064 s each on 8 vCPUs (AMD EPYC).", "r²SCAN+rVV10 single point (90 atoms): 1,092 s on 16 vCPUs (AMD EPYC).", "r²SCAN+rVV10 single point (90 atoms): 379 s on 8 vCPUs (AMD EPYC).", "rev-vdW-DF2 relaxation, 2 runs (90 atoms): 564 to 1,115 s each on 8 vCPUs (AMD EPYC).", "rev-vdW-DF2 single point, 2 runs (90 atoms): 104 to 143 s each on 8 vCPUs (AMD EPYC).", "vdW-DF2 relaxation, 2 runs (90 atoms): 933 to 1,146 s each on 8 vCPUs (AMD EPYC, Intel Xeon).", "vdW-DF2 single point, 2 runs (90 atoms): 109 to 134 s each on 8 vCPUs (AMD EPYC)."]}